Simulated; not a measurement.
{"formula": "NbCoIr", "space_group": "P6_3/mmc", "property": "magnetocrystalline anisotropy and orbital moments", "method": {"name": "r²SCAN with spin–orbit coupling, in the projected form, by second variation, summed by tetrahedra", "program": "dft", "known_error": "On 20 ferromagnetic metals in our tests, given their measured structures and orders, it had the measured easy direction for 16 and the anisotropy constant within a factor of two for 10, but another order can reverse its sign. r²SCAN has no unique form for spins that can tilt. On 60 random magnets with small cells, in the DFT code but with smearing, older PAW data and coarser k-meshes, the spin–orbit part in its multicollinear form, which we trust less, differed from the projected form's by a median of 21%, and had the other sign for 6. In the projected form, second variation came within 10% of self-consistent runs for 56 of the 58 of those that had both."}, "notes": ["In the calculated order, spins are opposed in all of the Co–Co pairs at 3.63 Å and in none at 4.25 Å. The real crystal's pattern can be another.", "With so heavy an element, second variation can be a third off a self-consistent result.", "The anisotropy is for 0 K, and includes the dipolar energy. We haven't tested the orbital moments against measurements.", "The remaining notes are on the crystal's structure and ground state.", "r²SCAN puts the magnetic metals Cr, Fe and Co too low in energy beside many of their compounds, so one that has been made can seem unstable, most of all where that element is among its competing phases.", "r²SCAN can give a metal moments that are too large, or that the real one lacks, and can choose the wrong order."], "values": {"anisotropy_constant_MJ_per_m3": 2.3, "anisotropy_energy_meV_per_magnetic_atom": 0.6, "easy_axis": "c", "direction_is_clear_of_the_k_point_error": true, "orbital_moments_μB": {"spins along c": {"Co": 0.004}, "spins along a": {"Co": 0.046}}}, "structure": {"cell": {"a": 4.245, "c": 5.36}, "sites": [["Nb", "2c", "1/3", "2/3", 0.25], ["Co", "2d", "1/3", "2/3", 0.75], ["Ir", "2a", 0, 0, 0]], "relaxed_in": "r²SCAN", "starting_structure": "a calculated one from the Open Quantum Materials Database"}, "ground_state": {"method": "r²SCAN", "program": "dft", "energy_above_hull_meV_per_atom": 21, "magnetic_order": "antiferromagnetic"}, "notes_on_the_results": {"notes": ["Spin–orbit coupling is added to the collinear state by second variation. In r²SCAN the spin moments within atomic spheres are Nb ±0.18, Co ±1.13 μB.", "The easy axis is c. Spins at right angles to it, along a, cost 0.60 meV per magnetic atom more, so K = 2.30 MJ/m³, to within about 0.20 from the k-points and how they are summed.", "In meV per magnetic atom, the energy along a less that along c is made of +0.55 from spin–orbit coupling in second variation with smearing, +0.05 from removing the smearing and +0.00 from the dipolar fields between the atoms (without a sample's shape). Half the change in each element's spin–orbit energy is Nb +0.05, Co −0.36, Ir +0.69. That splits what two elements cause together equally between them, and would add up to the first part if second order were exact.", "Orbital moments are means over a site's atoms, projected on orthogonalised (Löwdin) atomic orbitals, in second variation, and positive where parallel to the atom's spin.", "The dipolar part is summed over the spin density of the run without spin–orbit coupling. It leaves out each atom's field on itself, taking an atom to be all the points that lie nearest to it.", "In its projected form, r²SCAN sees the spin density only along the direction that is being tested, so a tilt of the spins away from that direction has no exchange field.", "The finest k-mesh has 15,309 points. The directions' energies are summed on it by tetrahedra, which have no smearing but converge more slowly with the k-mesh. The density, the spin and orbital moments and the elements' shares have a Gaussian smearing of 0.1 eV. The PAW data and the cutoff, of 627 eV, are the defaults of the DFT code."]}, "run_times": {"this_property": ["r²SCAN single point (6 atoms, 567 k-points, spin-polarised): 33 s on 4 vCPUs (Intel Xeon).", "NumPy and SciPy, dipolar sum over the spin density: 5 s on 4 vCPUs (Intel Xeon).", "r²SCAN single point with force-theorem magnetic anisotropy, continued from the converged state, 2 runs (6 atoms, 567 k-points, spin-polarised): 5.0 min (4,536-point k-mesh for the non-self-consistent bands) and 11 min (15,309-point k-mesh for the non-self-consistent bands) on 4 vCPUs (Intel Xeon).", "Together these used 68 vCPU-minutes."]}}